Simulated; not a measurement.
{"formula": "CaAu2F12", "space_group": "P-4m2", "property": "effective masses", "method": {"name": "r²SCAN+rVV10 without spin–orbit coupling or phonons, as the bare bands' conductivity masses, averaged over each edge's carriers at 300 K", "program": "The DFT code and BoltzTraP2 26.3.1"}, "notes": ["A carrier's mass is the harmonic mean over directions.", "The distance to the next band is the least at one k-point, among the states within 0.1 eV of the edge.", "Spin–orbit coupling on its heavy atoms can change the masses markedly.", "The remaining notes are on the crystal's structure and ground state.", "A crystal with this formula and space group has been made, but this one began from another, predicted structure, and needn't have the same arrangement of atoms.", "A real form can lie above another if it is made at high pressure or temperature. DFT can also misrank two forms, as r²SCAN puts rutile above anatase, and hcp Co above bcc.", "In our tests on compounds of Rh, Ir, Pd, Pt or Au with oxygen or a halogen, the gap in r²SCAN+rVV10 was typically 30 to 50% narrower than HSE06's, which may itself be too wide."], "caution": "Some of these results are doubtful; see the notes after them.", "values": {"electron_mass_mₑ": 1.9, "electron_masses_by_direction_mₑ": {"in the ab plane": 1.9, "along c": 2.0}, "electron_density_of_states_mass_mₑ": 2.8, "effective_density_of_conduction_states_at_300_K_per_cm3": 1.1e+20, "conduction_bottom_at": "M", "distance_to_the_next_conduction_band_eV": 0.0, "hole_mass_mₑ": 4.5, "hole_masses_by_direction_mₑ": {"in the ab plane": 5.5, "along c": 3.3}, "hole_density_of_states_mass_mₑ": 10, "effective_density_of_valence_states_at_300_K_per_cm3": 8.3e+20, "valence_top_at": "M", "distance_to_the_next_valence_band_eV": 0.0}, "structure": {"cell": {"a": 6.014, "c": 6.465}, "sites": [["Ca", "1a", 0, 0, 0], ["Au", "2g", 0, 0.5, 0.2391], ["F", "2g", 0, 0.5, -0.0564], ["F", "2g", 0, 0.5, 0.5316], ["F", "8l", 0.2579, 0.2066, 0.7718]], "relaxed_in": "r²SCAN+rVV10", "starting_structure": "a calculated one from the Open Quantum Materials Database"}, "ground_state": {"method": "r²SCAN+rVV10", "program": "dft", "energy_above_hull_meV_per_atom": 34, "magnetic_order": "none"}, "notes_on_the_results": {"notes": ["Two bands meet at the conduction bottom, to within 5 meV.", "With spin–orbit coupling the valence top is at Γ, so the holes' masses may differ from these.", "The gap of these bands, 2.18 eV, is well under HSE06's with spin–orbit coupling, 3.70, so their edges may be other states than the real ones, or have other shapes.", "The remaining notes are on the crystal's structure and ground state.", "The crystal's relaxation moved far from the starting structure.", "The crystal lies 34 meV per atom above another structure of this formula, one built by analogy in space group C2."], "on_the_method": {"known_error": "We have no test on bands as narrow as its holes', whose masses depend strongly on the functional, and whose real carriers often hop as small polarons."}}, "run_times": {"this_property": ["r²SCAN+rVV10 single point with band energies (15 atoms, 36 k-points, bands at 36 k-points): 19 s on 4 vCPUs (AMD EPYC).", "r²SCAN+rVV10 single point with band energies, 4 runs (15 atoms, 36 k-points): from 11 s (bands at 195 k-points) to 29 s (bands at 320 k-points) on 16 vCPUs (AMD EPYC), summing to 75 s.", "BoltzTraP2, band interpolation and Boltzmann transport (15 atoms, 7 bands, 385 irreducible k-points): 6 s on 4 vCPUs (AMD EPYC).", "Together these used 22 vCPU-minutes."]}}